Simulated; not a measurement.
{"formula": "FeTi(PO4)2", "space_group": "P2_1/m", "property": "effective masses", "method": {"name": "r²SCAN+U without spin–orbit coupling or phonons, as the bare bands' conductivity masses, averaged over each edge's carriers at 300 K", "program": "The DFT code and BoltzTraP2 26.3.1"}, "notes": ["A carrier's mass is the harmonic mean over directions.", "The distance to the next band is the least at one k-point, among the states within 0.1 eV of the edge.", "The moments are held in their order, which a real crystal may have lost at 300 K. Another order, even of nearly the same energy, can halve or double a heavy mass.", "Values are capped at 50 mₑ. A heavier mass is only rough, and the interpolation's noise can make it far too light.", "These masses can depend strongly on the U, and with the same U two codes differed by a quarter in one of our tests. Real carriers in such a crystal may hop as small polarons, which are left out.", "The remaining notes are on the crystal's structure and ground state.", "In our tests on oxides, the gap in r²SCAN with a U missed measured ones by 0.5 eV on average, and was about as often too wide as too narrow.", "r²SCAN+U can choose the wrong magnetic order, or give one to a crystal that really has none."], "caution": "Some of these results are doubtful; see the notes after them.", "values": {"electron_mass_mₑ": 11, "electron_masses_by_direction_mₑ": {"along a": 5.9, "along b": 10, "along c": "over 50"}, "electron_density_of_states_mass_mₑ": 14, "effective_density_of_conduction_states_at_300_K_per_cm3": 1.3e+21, "distance_to_the_next_conduction_band_of_its_spin_eV": 0.0, "hole_mass_mₑ": "over 50", "hole_masses_by_direction_mₑ": {"along b": 46, "along a": "over 50", "along c": "over 50"}, "hole_density_of_states_mass_mₑ": 23, "effective_density_of_valence_states_at_300_K_per_cm3": 2.7e+21, "distance_to_the_next_valence_band_of_its_spin_eV": 0.0}, "structure": {"cell": {"a": 4.913, "b": 5.904, "c": 9.848, "beta": 90.04}, "sites": [["Fe", "2e", 0.0439, 0.25, 0.271], ["Ti", "2e", 0.4518, 0.25, 0.7747], ["P", "2e", 0.5737, 0.25, 0.0929], ["P", "2e", 0.8717, 0.25, 0.5978], ["O", "2e", 0.1699, 0.25, 0.6437], ["O", "2e", 0.2698, 0.25, 0.1069], ["O", "2e", 0.6511, 0.25, 0.9411], ["O", "2e", 0.8506, 0.25, 0.4467], ["O", "4f", 0.2859, 0.5523, 0.3317], ["O", "4f", 0.2881, 0.543, 0.8357]], "relaxed_in": "r²SCAN+U (U = 2.5 eV on Fe and 1.4 eV on Ti)", "starting_structure": "a calculated one from the Materials Project"}, "ground_state": {"method": "r²SCAN+U", "program": "dft", "energy_above_hull_meV_per_atom": 26, "magnetic_order": "antiferromagnetic"}, "notes_on_the_results": {"notes": ["Electrons: 5.91 mₑ along a, 10.2 along b and 89 along c, with a harmonic mean of 10.8. Their density-of-states mass, with all bands and valleys, is 13.7 mₑ. At the edge's own wavevector, the next band of its spin lies 0.08 eV higher. Among the states within 0.1 eV of the edge, that vertical distance falls to zero.", "Holes: 45.5 mₑ along b, 53 along a and 8700 along c, with a harmonic mean of 73. Their density-of-states mass, with all bands and valleys, is 22.8 mₑ. Two bands of one spin meet at the edge, to within 5 meV.", "The magnetic cell is twice as large as the crystal's primitive cell. That folds the bands, so the next band can be the same one, brought from another wavevector.", "The remaining notes are on the crystal's structure and ground state.", "Another structure of this formula, one from the Materials Project in space group R3, lies 7 meV per atom below the crystal."], "on_the_method": {"known_error": "We have no test on magnets or on bands as narrow as its electrons' and holes', whose masses depend strongly on the functional and the U, and whose real carriers often hop as small polarons."}}, "run_times": {"this_property": ["r²SCAN+U single point with band energies, 5 runs (48 atoms, 64 k-points, spin-polarised): from 79 s (bands at 56 k-points) to 3.9 min (bands at 320 k-points) on 16 vCPUs (AMD EPYC), summing to 15 min.", "BoltzTraP2, band interpolation and Boltzmann transport (48 atoms, 28 bands, 510 irreducible k-points): 11 s on 4 vCPUs (AMD EPYC).", "Together these used 3.9 vCPU-hours."]}}